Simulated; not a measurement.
{"formula": "BaCaB2O5", "space_group": "P2_1/c", "property": "dielectric response", "method": {"name": "r²SCAN perturbation theory, at 0 K", "program": "dft", "known_error": "In our tests against measurements, in r²SCAN, electronic permittivities of main-group and closed-shell compounds were typically 4% too high (65 crystals)."}, "notes": ["The indices and the reflectance, at normal incidence, hold well below the gap and above the vibrations, and the polarisability is by Clausius and Mossotti's relation. A single permittivity is a mean over directions, and the single index and the reflectance follow from the mean electronic permittivity. The principal indices are listed lowest first, and the birefringence is their spread.", "Tensors have x along a and y in the plane of a and b, and a Born tensor is that of the atom at its site's listed position, with a row for each direction of the field. An element's sites are numbered in the structure's order.", "The listed frequencies are harmonic, at Γ and transverse, with each degenerate set given once, and a negative one is imaginary. Stability away from Γ wasn't calculated.", "The remaining notes are on the crystal's structure and ground state.", "The gap in r²SCAN is typically 20 to 30% too narrow, by our tests."], "values": {"static_permittivity": null, "electronic_permittivity": 2.83, "ionic_permittivity": null, "refractive_index": 1.68, "principal_refractive_indices": [1.644, 1.684, 1.719], "birefringence": 0.075, "reflectance_below_the_gap": 0.065, "electronic_polarisability_Å3_per_formula_unit": 11.2, "static_permittivity_tensor": null, "electronic_permittivity_tensor": [[2.7, 0, 0], [0, 2.84, 0], [0, 0, 2.95]], "born_charges_e": [{"site": "Ba1", "mean": 2.64, "tensor": [[2.62, 0.02, -0.05], [0.01, 2.41, -0.02], [-0.06, 0.02, 2.88]]}, {"site": "Ba2", "mean": 2.64, "tensor": [[2.64, 0.03, -0.03], [0.08, 2.47, 0.02], [-0.03, 0.05, 2.8]]}, {"site": "Ca1", "mean": 2.4, "tensor": [[2.36, -0.06, -0.03], [-0.05, 2.49, 0.01], [0, 0.06, 2.36]]}, {"site": "Ca2", "mean": 2.4, "tensor": [[2.38, -0.04, -0.03], [-0.03, 2.46, 0.04], [-0.01, 0, 2.36]]}, {"site": "B1", "mean": 1.99, "tensor": [[1.19, -0.97, 0.33], [-0.89, 1.94, 0.23], [0.39, 0.11, 2.84]]}, {"site": "B2", "mean": 1.99, "tensor": [[0.86, -0.81, -0.16], [-0.72, 2.5, 0.21], [-0.24, 0.04, 2.6]]}, {"site": "B3", "mean": 1.98, "tensor": [[0.85, -0.75, -0.17], [-0.64, 2.38, 0.12], [-0.28, 0, 2.71]]}, {"site": "B4", "mean": 2.0, "tensor": [[1.21, -0.92, 0.37], [-0.84, 2.07, 0.36], [0.42, 0.24, 2.74]]}, {"site": "O1", "mean": -1.74, "tensor": [[-1.07, -0.12, -0.41], [-0.1, -1.57, -0.13], [-0.37, -0.14, -2.57]]}, {"site": "O2", "mean": -1.8, "tensor": [[-1.43, 0.18, 0.25], [0.1, -1.87, -0.5], [0.24, -0.39, -2.1]]}, {"site": "O3", "mean": -1.81, "tensor": [[-1.41, 0.09, 0.08], [0.04, -1.69, -0.41], [0.07, -0.44, -2.32]]}, {"site": "O4", "mean": -1.83, "tensor": [[-1.71, 0.35, 0.07], [0.38, -1.99, -0.16], [0.04, -0.08, -1.79]]}, {"site": "O5", "mean": -1.83, "tensor": [[-1.44, 0.33, -0.09], [0.32, -2.25, 0.15], [-0.07, 0.19, -1.82]]}, {"site": "O6", "mean": -1.84, "tensor": [[-1.5, -0.26, -0.05], [-0.25, -2.2, -0.02], [-0.02, -0.07, -1.83]]}, {"site": "O7", "mean": -1.84, "tensor": [[-1.66, 0.4, 0.03], [0.43, -2.04, -0.1], [0.02, -0.04, -1.81]]}, {"site": "O8", "mean": -1.81, "tensor": [[-1.39, 0.07, 0.07], [0, -1.74, -0.5], [0.05, -0.48, -2.3]]}, {"site": "O9", "mean": -1.8, "tensor": [[-1.47, 0.16, 0.27], [0.08, -1.76, -0.48], [0.25, -0.45, -2.16]]}, {"site": "O10", "mean": -1.74, "tensor": [[-1.04, -0.06, -0.45], [-0.05, -1.6, 0.06], [-0.41, 0.08, -2.59]]}], "infrared_active_frequencies_cm-1": [15, 36, 44, 49, 65, 70, 72, 74, 86, 93, 98, 102, 106, 123, 128, 129, 142, 149, 152, 163, 164, 170, 173, 179, 182, 187, 189, 193, 199, 202, 213, 215, 219, 224, 230, 235, 237, 246, 247, 263, 267, 270, 271, 272, 276, 278, 279, 282, 289, 289, 290, 308, 315, 323, 334, 341, 348, 431, 432, 442, 450, 489, 491, 491, 492, 593, 596, 598, 599, 639, 640, 642, 648, 731, 731, 735, 738, 743, 744, 749, 754, 823, 824, 829, 836, 969, 969, 971, 973, 1091, 1093, 1100, 1101, 1230, 1236, 1257, 1260, 1347, 1350, 1359, 1360, 1385, 1401, 1467, 1471], "permittivity_that_each_adds": null, "other_optical_frequencies_cm-1": [-25, 34, 38, 61, 66, 71, 73, 78, 78, 81, 83, 94, 95, 103, 104, 111, 117, 122, 128, 139, 152, 160, 164, 165, 175, 176, 182, 183, 189, 195, 199, 204, 204, 209, 217, 225, 225, 229, 236, 240, 244, 246, 259, 259, 260, 266, 271, 273, 275, 280, 282, 287, 290, 302, 319, 322, 328, 332, 334, 348, 429, 430, 433, 443, 489, 492, 494, 494, 594, 598, 601, 601, 634, 635, 642, 648, 733, 734, 743, 743, 748, 751, 754, 756, 827, 828, 831, 836, 970, 970, 972, 973, 1094, 1097, 1098, 1105, 1233, 1235, 1253, 1258, 1346, 1348, 1354, 1362, 1395, 1412, 1418, 1468], "highest_polar_longitudinal_frequency_cm-1": 1471}, "structure": {"cell": {"a": 6.564, "b": 20.587, "c": 8.223, "beta": 117.02}, "sites": [["Ba", "4e", 0.0077, 0.2212, 0.2684], ["Ba", "4e", 0.4778, 0.0313, 0.2383], ["Ca", "4e", 0.011, 0.5853, 0.7682], ["Ca", "4e", 0.4954, 0.1635, 0.7484], ["B", "4e", 0.1346, 0.5585, 0.4253], ["B", "4e", 0.1453, 0.0652, 0.4075], ["B", "4e", 0.3472, 0.6911, 0.0847], ["B", "4e", 0.3715, 0.1877, 0.0827], ["O", "4e", 0.0481, 0.0908, 0.2228], ["O", "4e", 0.1614, 0.1072, 0.5393], ["O", "4e", 0.2171, 0.5851, 0.5943], ["O", "4e", 0.2191, 0.5031, 0.389], ["O", "4e", 0.2291, 0.0042, 0.4314], ["O", "4e", 0.273, 0.7471, 0.5762], ["O", "4e", 0.2813, 0.2438, 0.1077], ["O", "4e", 0.2913, 0.1548, 0.9225], ["O", "4e", 0.3225, 0.6546, 0.9403], ["O", "4e", 0.4412, 0.6599, 0.2614]], "relaxed_in": "r²SCAN", "starting_structure": "a calculated one from the Materials Project"}, "ground_state": {"method": "r²SCAN", "program": "dft", "energy_above_hull_meV_per_atom": 2, "magnetic_order": "none"}, "notes_on_the_results": {"notes": ["The static permittivity is too unsure to count as a result. A polar vibration, at 15 cm⁻¹, is too near zero to tell whether the crystal would distort, since for such a vibration a real frequency under 26 cm⁻¹ can't be told from an imaginary one. As calculated, the static permittivity would be 15.7 along b, and from 7.41 to 10.3 in the plane of a and c, with a mean of 11.1.", "The lowest optical vibration's kinetic energy is 68% O and 17% Ba, and the highest one's 72% B and 28% O.", "By site, the lowest vibration's kinetic energy is 31% O9.", "The structure's symmetry forbids piezoelectricity."]}, "run_times": {"this_property": ["r²SCAN DFPT Γ-point phonons, permittivity and Born charges with their ground state (72 atoms, 10 k-points, further k-points of its own for the field's response): 13 min on 16 vCPUs (AMD EPYC)."]}}